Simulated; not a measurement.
{"formula": "SrZnSn", "space_group": "P6_3/mmc", "property": "orbital make-up of the electronic states", "method": {"name": "r²SCAN, with Löwdin's projections of the states", "program": "our DFT code", "known_error": "In our tests on 61 crystals, our DFT code and VASP agreed within 0.05 eV on a centre and 1 point on a share nine times in ten, but another choice of orbitals often changes a share by 10 to 60% of itself, and typically moves a centre by 0.1 eV, or by 0.3 for an early metal's d and 0.7 for a metal's p."}, "notes": ["Our DFT code projects the states on free atoms' orbitals, made orthogonal by Löwdin's method, and our own script averages over energy, so counts and shares are approximate.", "A shell's centre is the mean energy of the middle 80% of its filled states, over all its element's atoms, and its marks are the means around their 10% and 90% points. Its count includes its share of the bonds, so a formally empty shell has one too.", "In our tests against measurement (in arXiv:1505.05245 and arXiv:2007.11150), r²SCAN put the d states of Zn and Cd 1.6 to 3.2 eV too high.", "Energies are from the Fermi level, and states are counted down to −17 eV. A shell may have gaps between its marks, so its centre is a mean and needn't be a level. Weight in a distant band can pull a mark far out, and the centre too.", "Densities of states are of both spins, and are converged to about 5%, except beside narrow peaks and in dips. Those at the Fermi level are averaged over about 0.1 eV, so beside a steep edge they take in its tail.", "The rest of the states lies in shells that aren't named, such as most elements' outer s, or in no orbital, as between the atoms. Most metals' empty p shells aren't projected on, so their neighbours' counts and shares take in part of that weight.", "The empty d shell of Sr is projected on for the shares, and not for the counts.", "The d shell of Sr is wide enough to take in part of the neighbours' states, so its weight at the Fermi level can be too high.", "These states are calculated without spin–orbit coupling, which would split Sn 5p."], "caution": "The crystal's structure or ground state is in some doubt; see the notes after the results.", "values": {"filled_shells": {"Zn 3d": {"electrons_per_atom": 10.0, "centre_eV": -7.83, "lower_mark_eV": -8.1, "upper_mark_eV": -7.5}, "Sn 5s": {"electrons_per_atom": 1.7, "centre_eV": -7.66, "lower_mark_eV": -8.9, "upper_mark_eV": -3.9}, "Sn 5p": {"electrons_per_atom": 4.3, "centre_eV": -2.17, "lower_mark_eV": -4.9, "upper_mark_eV": -1.0}}, "states_at_the_fermi_level_per_eV_per_atom": 0.13, "mean_states_per_eV_per_atom_in_ranges_from_the_fermi_level": {"−1.5 to 0 eV": 0.4, "−0.3 to 0 eV": 0.052, "0 to 0.3 eV": 0.45, "0 to 1.5 eV": 0.42}, "shares_at_the_fermi_level_percent": {"Sr 4d": 60, "Sn 5p": 15, "the rest": 25}, "states_at_the_fermi_level_per_eV_per_atom_of_its_element": {"Sr 4d": 0.24, "Zn 3d": 0.001, "Sn 5s": 0.001, "Sn 5p": 0.061}}, "structure": {"cell": {"a": 4.605, "c": 9.217}, "sites": [["Sr", "2a", 0, 0, 0], ["Zn", "2c", "1/3", "2/3", 0.25], ["Sn", "2d", "1/3", "2/3", 0.75]], "relaxed_in": "r²SCAN", "starting_structure": "a calculated one from the Materials Project"}, "ground_state": {"method": "r²SCAN", "program": "our DFT code", "energy_above_hull_meV_per_atom": 0, "magnetic_order": "none"}, "notes_on_the_results": {"notes": ["Within 1.5 eV of the Fermi level the density of states, per eV and atom and averaged over about 0.1 eV, is highest (0.99) at −1.10 eV. It stays above half of that from −2.03 to −0.88 eV. Within 1.5 eV of the Fermi level it is lowest (0.047) at −0.15 eV.", "The remaining notes are on the crystal's structure and ground state.", "Learned potentials relaxed some other structures of this formula and put them higher, and DFT didn't calculate them, so one may still be lower."]}, "run_times": {"this_property": ["Our DFT code, r²SCAN single point with density of states, 2 runs (6 atoms, 324 k-points, 2,023-point k-mesh for the density of states): 22 s each on 4 vCPUs (AMD EPYC).", "Of these, the runs added for the analysis of the shells used 88 vCPU-seconds.", "Of these, the runs added for the analysis of the Fermi level used 88 vCPU-seconds."]}}